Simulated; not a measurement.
{"formula": "CaSiO3", "space_group": "P-1", "property": "spin–orbit splittings at the band edges", "method": {"name": "r²SCAN with spin–orbit coupling", "program": "dft", "known_error": "In our tests on 11 semiconductors with no atom heavier than tellurium, r²SCAN's split-off energies were typically 5% under the measured ones (in Carrier and Wei, arXiv:cond-mat/0403409), while its gaps are usually too narrow, and its spin splittings have had only one test against measurement (Sakano et al., arXiv:1205.3005)."}, "notes": ["The bands, and so the gap, were made self-consistent with spin–orbit coupling, with no atom moved.", "The crystal has an inversion, which with time reversal keeps every level twofold, so no band's spins are split.", "Coordinates of k are in the reciprocal axes of the conventional cell.", "The remaining notes are on the crystal's structure and ground state.", "The gap in r²SCAN is typically 20 to 30% too narrow, by our tests."], "structure": {"cell": {"a": 7.075, "b": 7.319, "c": 7.926, "alpha": 103.42, "beta": 95.33, "gamma": 90.06}, "sites": [["Ca", "2i", 0.029, 0.2509, 0.0054], ["Ca", "2i", 0.2601, 0.9235, 0.6994], ["Ca", "2i", 0.2633, 0.4295, 0.7041], ["Si", "2i", 0.2302, 0.5461, 0.3152], ["Si", "2i", 0.2307, 0.112, 0.315], ["Si", "2i", 0.4434, 0.7764, 0.1032], ["O", "2i", 0.0346, 0.5634, 0.1983], ["O", "2i", 0.0357, 0.036, 0.1963], ["O", "2i", 0.2346, 0.1269, 0.5184], ["O", "2i", 0.2358, 0.6326, 0.5199], ["O", "2i", 0.2724, 0.3207, 0.2798], ["O", "2i", 0.2998, 0.7312, 0.9289], ["O", "2i", 0.3299, 0.2265, 0.902], ["O", "2i", 0.4063, 0.6292, 0.2296], ["O", "2i", 0.4074, 0.9877, 0.2276]], "relaxed_in": "r²SCAN", "starting_structure": "a measured one from the Crystallography Open Database"}, "values": {"r²SCAN_gap_without_the_coupling_eV": 5.57, "r²SCAN_gap_with_the_coupling_eV": 5.57, "valence_top_at": "zone-boundary point k = (0.5, 0.5, −0.5)", "conduction_bottom_at": "Γ", "valence_spin_splitting_meV": 0, "valence_spin_splitting_coefficient_α_eV_Å": 0, "conduction_spin_splitting_meV": 0, "conduction_spin_splitting_coefficient_α_eV_Å": 0}, "ground_state": {"method": "r²SCAN", "program": "dft", "energy_above_hull_meV_per_atom": 0, "magnetic_order": "none"}, "notes_on_the_results": {"notes": ["Without the coupling, neither edge is a threefold level that lies clear of the other bands, so no split-off energy is given."]}, "run_times": {"this_property": ["r²SCAN+SOC single point with band energies (30 atoms, 24 k-points, with a search for the band edges): 27 min on 16 vCPUs (AMD EPYC)."]}}